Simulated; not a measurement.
{"material": "amorphous SiO₂/largely crystalline HfO₂ with an oxide layer of 75% Ra and 25% Dy", "family": "dipole layers between amorphous silica and largely crystalline hafnia", "design": {"dopant": "Ra", "codopant": "Dy", "share": 25}, "added_cations_1e14_per_cm2": {"Dy": 1.81, "Ra": 5.44}, "method": "Learned potentials made this structure. NEP89 quenched the two films, and PET-MAD relaxed them, and then, with every mass set to 25 u, melted the middle of the stack at 5000 K, held it at 3200 K for 4.5 ps, cooled it to 1400 K in 9 ps and then to 100 K, and relaxed it. r²SCAN in our DFT code at 500 eV (PAW, Γ point, dipole correction) then relaxed it for up to 12 steps, towards 0.12 eV/Å. Atoms tagged 0 stayed where the potentials put them, and those tagged 2 moved as one body. The undoped stacks' and crystalline oxides' values were calculated beforehand in our DFT code, with the same PAW files. A threshold shift is the vacuum step of a blank, which is the same stack with a layer of HfO₂, less this stack's. The learned potential is poor for open 4f shells, so it melted Y in place of Dy, and only the DFT relaxation tells the two apart. There Dy is trivalent, with its 4f electrons held in the core, so their levels are left out of the gap.", "check_against_measurements": "This method missed its check: for six elements, differences between mean shifts were 0.32 V off, where 0.25 was allowed and predicting no change gives 0.44. That supports a large change's direction, and not its size. The other quantities are unchecked. Measured with Dy alone, in other stacks: about −0.25 V from a 1 nm cap, of which an unknown share reached the interface (Van Elshocht et al., Journal of Vacuum Science and Technology B 27, 209, 2009). No measured shift was compared for Ra.", "limits": "There is no silicon channel, gate metal or fixed charge, and the layer was put at the interface by hand. The potentials have no explicit long-range electrostatics. PET-MAD's energies favour large dipoles more than r²SCAN's do, so it probably exaggerates differences between layers. The slab's free faces can set its gap. The melt's height is fixed by an assumed volume for each oxide, which the added thickness mostly repeats.", "note": "This is one small glass. Its step scatters from glass to glass by 0.6 to 1.2 V, depending on the layer, so only the mean of many is a prediction. A state's shares are as our DFT code divides it among the atoms, and another division would give other shares.", "caution": "Some of these results are doubtful; see the notes after them.", "zero_of_the_shifts": "The blank only adds HfO₂ to HfO₂, which should shift nothing, yet its vacuum step lies 0.26 ± 0.05 V from that of the stack with no layer, for an unknown cause. So the zero of these shifts is unsure by about that much, and those from the blank were mostly more negative than the measured ones.", "threshold_shift_of_all_cells_V": {"mean": -1.025, "standard_error": 0.08, "cells": 124, "mean_from_the_stack_with_no_layer": -0.768}, "left_out_of_the_mean_because": "the gap was under 0.2 eV", "r2SCAN": {"vacuum_step_hafnia_less_silica_eV": -0.347, "slab_gap_eV": 0.02, "highest_filled_state_shares": {"O": 0.92, "Si": 0.03, "Hf": 0.03, "Ra": 0.01, "Dy": 0.0}, "lowest_empty_state_shares": {"O": 0.85, "Si": 0.05, "Hf": 0.04, "Ra": 0.06, "Dy": 0.0}, "threshold_shift_V": -0.707, "largest_force_left_eV_per_angstrom": 0.027, "dopants": {"Dy": {"effective_coordination_number": 5.0, "oxygen_bond_angstrom": 2.272, "share_of_its_oxygens_on_Si": 0.18, "share_of_its_oxygens_on_Hf": 1.0}, "Ra": {"effective_coordination_number": 6.32, "oxygen_bond_angstrom": 2.809, "share_of_its_oxygens_on_Si": 0.21, "share_of_its_oxygens_on_Hf": 0.91}}, "Si_O_Si_bridges": 42, "oxygens_on_one_Si": 10, "O_O_bonds": 0}, "structure_from_the_learned_potentials": {"cell_angstrom": [10.5, 10.5, 30.0], "elements": "O Si O O O Si Si Si Si O O Si O O Si O O Si O O O Si O O O O O Si Si Si O O O O O Si O Si O Si O O O Si Si O O O Si Si O O Si O Si O O O O O O Si O O Si O O O O O O Si Hf O O Hf O Hf O Hf O O Hf O Hf O O O O O Hf Hf Hf O O Hf O O O Hf O Hf O Hf O O O O Hf Hf Hf Hf O Hf O O O Hf O O O O O Hf O Hf O O O O Hf O O O O Hf O O O O O Hf O O O O Ra Dy Ra O O O Dy Ra O O O Ra Ra O Ra", "tags": "00010110100001111010110111100011010001011100000110011110100001100101011122221121112222111111222122112222111122111222211221212211111221112122221111111111111111111", "positions_angstrom": [[9.705, 2.914, 5.355], [5.353, 4.503, 6.766], [2.316, 9.972, 5.879], [6.228, 3.63, 10.67], [0.91, 6.389, 7.695], [8.877, 5.172, 13.669], [6.023, 9.3, 11.146], [0.956, 6.766, 6.096], [1.849, 7.375, 11.648], [6.154, 0.969, 7.961], [7.594, 1.298, 5.793], [10.492, 2.656, 8.505], [0.578, 3.699, 7.41], [9.039, 7.112, 10.453], [4.989, 2.658, 11.139], [1.703, 7.384, 10.036], [0.395, 7.054, 12.292], [9.18, 1.547, 6.131], [5.016, 9.978, 10.105], [6.654, 5.392, 6.386], [1.231, 3.625, 11.818], [4.905, 8.453, 13.695], [1.204, 1.643, 8.883], [4.842, 10.029, 14.138], [10.172, 5.4, 14.634], [3.794, 3.74, 11.487], [9.267, 4.024, 12.485], [7.882, 5.614, 7.392], [3.874, 9.891, 6.416], [2.011, 6.292, 8.881], [7.558, 4.7, 14.458], [6.48, 6.174, 10.113], [5.508, 2.968, 6.249], [2.299, 8.739, 12.315], [10.183, 0.298, 5.782], [0.75, 9.684, 6.345], [4.953, 0.424, 5.713], [7.64, 7.256, 9.654], [9.308, 1.839, 7.73], [2.418, 4.526, 11.198], [9.356, 9.215, 12.166], [5.425, 2.045, 12.531], [0.666, 5.363, 5.273], [6.073, 1.426, 6.395], [3.725, 6.947, 6.578], [9.153, 5.271, 6.547], [5.13, 4.514, 8.387], [2.151, 4.852, 9.624], [10.201, 3.114, 11.508], [10.303, 4.247, 6.088], [4.221, 5.457, 6.121], [9.943, 3.302, 9.907], [1.327, 0.028, 9.307], [6.807, 10.28, 12.097], [6.333, 4.685, 9.481], [3.804, 10.355, 7.98], [10.113, 1.489, 11.775], [2.442, 7.147, 5.642], [4.506, 8.368, 6.341], [0.769, 9.697, 7.978], [0.193, 8.203, 5.879], [9.773, 0.224, 12.747], [7.071, 8.661, 10.09], [7.91, 7.113, 8.042], [4.909, 0.551, 8.93], [3.564, 7.761, 14.307], [7.689, 4.542, 8.613], [4.491, 1.873, 9.804], [3.37, 6.848, 8.175], [5.172, 8.251, 12.083], [8.508, 6.653, 12.963], [9.411, 7.579, 11.968], [0.965, 6.506, 24.289], [0.957, 2.504, 22.72], [0.965, 5.029, 22.905], [4.463, 1.252, 24.301], [9.644, 3.984, 21.05], [1.545, 9.866, 17.511], [2.715, 5.355, 24.721], [0.787, 7.94, 20.466], [6.27, 6.51, 20.4], [1.004, 6.364, 18.46], [6.212, 3.915, 23.195], [6.215, 0.104, 24.727], [0.961, 1.249, 24.3], [7.961, 10.282, 22.906], [5.038, 1.804, 19.4], [3.463, 2.604, 16.945], [10.397, 0.38, 16.805], [8.081, 1.371, 19.619], [2.012, 9.08, 14.329], [3.276, 2.774, 18.929], [7.963, 6.505, 24.291], [4.46, 7.753, 22.713], [0.963, 10.284, 22.899], [6.574, 0.772, 13.84], [2.712, 2.546, 24.675], [7.958, 2.505, 22.715], [2.549, 10.447, 15.678], [6.428, 8.208, 16.309], [6.216, 7.795, 24.668], [7.962, 1.254, 24.299], [4.464, 10.28, 22.912], [2.713, 3.914, 23.199], [7.153, 9.896, 15.296], [4.333, 4.582, 18.656], [2.314, 9.096, 21.085], [8.329, 7.932, 16.752], [6.213, 9.167, 23.196], [9.712, 9.17, 23.185], [4.527, 5.293, 20.562], [3.34, 6.407, 17.765], [0.354, 9.012, 18.829], [4.464, 6.5, 24.296], [2.707, 7.798, 24.666], [9.705, 2.55, 24.677], [7.959, 7.755, 22.706], [10.368, 4.807, 19.178], [1.239, 3.297, 18.886], [9.714, 5.36, 24.719], [4.462, 5.029, 22.906], [2.243, 5.57, 16.216], [9.713, 7.8, 24.656], [0.42, 6.231, 16.358], [4.46, 2.501, 22.716], [2.712, 9.166, 23.191], [9.697, 6.531, 20.424], [9.872, 9.188, 21.134], [6.315, 3.933, 21.066], [3.376, 6.723, 19.812], [7.931, 5.508, 20.789], [9.714, 0.106, 24.716], [6.213, 5.354, 24.719], [8.293, 4.828, 18.996], [6.284, 10.274, 21.096], [6.561, 1.709, 20.698], [2.708, 0.103, 24.72], [2.861, 8.321, 17.551], [7.962, 5.032, 22.903], [0.965, 7.754, 22.702], [6.21, 2.546, 24.67], [9.711, 3.917, 23.2], [3.105, 3.878, 20.919], [2.494, 0.693, 18.626], [5.948, 2.001, 15.318], [6.06, 7.566, 14.42], [8.076, 9.138, 19.339], [9.284, 9.64, 15.486], [5.066, 5.041, 13.818], [2.676, 5.955, 11.972], [0.66, 8.214, 15.567], [0.485, 10.359, 13.771], [4.546, 0.744, 16.357], [0.959, 2.718, 15.902], [8.667, 0.787, 13.8], [5.611, 9.619, 17.447], [10.026, 4.611, 17.146], [0.168, 1.391, 20.472], [6.871, 4.138, 17.075], [5.224, 6.659, 17.028], [4.364, 9.268, 19.762]]}, "structure_after_r2SCAN": {"cell_angstrom": [10.5, 10.5, 30.0], "elements": "O Si O O O Si Si Si Si O O Si O O Si O O Si O O O Si O O O O O Si Si Si O O O O O Si O Si O Si O O O Si Si O O O Si Si O O Si O Si O O O O O O Si O O Si O O O O O O Si Hf O O Hf O Hf O Hf O O Hf O Hf O O O O O Hf Hf Hf O O Hf O O O Hf O Hf O Hf O O O O Hf Hf Hf Hf O Hf O O O Hf O O O O O Hf O Hf O O O O Hf O O O O Hf O O O O O Hf O O O O Ra Dy Ra O O O Dy Ra O O O Ra Ra O Ra", "tags": "00010110100001111010110111100011010001011100000110011110100001100101011122221121112222111111222122112222111122111222211221212211111221112122221111111111111111111", "positions_angstrom": [[9.705, 2.914, 5.355], [5.353, 4.503, 6.766], [2.316, 9.972, 5.879], [6.208, 3.582, 10.655], [0.91, 6.389, 7.695], [8.806, 5.179, 13.598], [6.047, 9.246, 11.07], [0.956, 6.766, 6.096], [1.892, 7.401, 11.605], [6.154, 0.969, 7.961], [7.594, 1.298, 5.793], [10.492, 2.656, 8.505], [0.578, 3.699, 7.41], [9.093, 7.082, 10.439], [4.973, 2.631, 11.167], [1.664, 7.395, 10.004], [0.456, 7.16, 12.323], [9.18, 1.547, 6.131], [5.036, 9.929, 10.04], [6.654, 5.392, 6.386], [1.2, 3.647, 11.796], [4.893, 8.289, 13.534], [1.204, 1.643, 8.883], [4.839, 9.844, 14.026], [10.155, 5.348, 14.501], [3.761, 3.703, 11.498], [9.188, 4.072, 12.375], [7.882, 5.614, 7.392], [3.874, 9.891, 6.416], [2.011, 6.292, 8.881], [7.495, 4.706, 14.369], [6.514, 6.153, 10.12], [5.508, 2.968, 6.249], [2.392, 8.795, 12.177], [10.183, 0.298, 5.782], [0.75, 9.684, 6.345], [4.953, 0.424, 5.713], [7.677, 7.223, 9.659], [9.308, 1.839, 7.73], [2.413, 4.519, 11.176], [9.377, 9.24, 12.072], [5.392, 1.974, 12.549], [0.666, 5.363, 5.273], [6.073, 1.426, 6.395], [3.725, 6.947, 6.578], [9.153, 5.271, 6.547], [5.13, 4.514, 8.387], [2.153, 4.842, 9.599], [10.168, 3.136, 11.502], [10.303, 4.247, 6.088], [4.221, 5.457, 6.121], [9.936, 3.28, 9.891], [1.398, 0.043, 9.238], [6.816, 10.235, 12.024], [6.334, 4.666, 9.494], [3.804, 10.355, 7.98], [10.09, 1.515, 11.827], [2.442, 7.147, 5.642], [4.506, 8.368, 6.341], [0.769, 9.697, 7.978], [0.193, 8.203, 5.879], [9.759, 0.205, 12.757], [7.13, 8.652, 10.032], [7.91, 7.113, 8.042], [4.909, 0.551, 8.93], [3.531, 7.59, 14.112], [7.689, 4.542, 8.613], [4.46, 1.838, 9.824], [3.37, 6.848, 8.175], [5.183, 8.164, 11.93], [8.548, 6.71, 12.954], [9.451, 7.596, 11.944], [1.07, 5.85, 24.08], [1.062, 1.848, 22.512], [1.07, 4.373, 22.696], [4.568, 0.596, 24.092], [9.733, 3.427, 20.861], [1.621, 9.458, 17.384], [2.82, 4.7, 24.512], [0.918, 7.305, 20.187], [6.345, 5.988, 20.223], [1.133, 5.903, 18.372], [6.318, 3.259, 22.986], [6.32, -0.552, 24.518], [1.067, 0.593, 24.092], [8.066, 9.627, 22.698], [5.147, 1.31, 18.957], [3.495, 2.307, 16.831], [10.454, 0.02, 16.79], [8.142, 0.912, 19.3], [2.064, 8.996, 14.227], [3.291, 2.367, 18.798], [8.069, 5.849, 24.083], [4.565, 7.097, 22.504], [1.068, 9.628, 22.69], [6.511, 0.599, 13.822], [2.817, 1.89, 24.466], [8.063, 1.849, 22.506], [2.667, 10.211, 15.659], [6.53, 7.787, 16.118], [6.321, 7.139, 24.46], [8.068, 0.598, 24.09], [4.569, 9.624, 22.703], [2.818, 3.258, 22.99], [7.136, 9.603, 15.243], [4.366, 4.219, 18.538], [2.359, 8.6, 20.886], [8.468, 7.548, 16.496], [6.318, 8.511, 22.988], [9.817, 8.514, 22.976], [4.584, 4.876, 20.442], [3.386, 5.993, 17.636], [0.446, 8.486, 18.64], [4.569, 5.844, 24.087], [2.812, 7.142, 24.457], [9.811, 1.894, 24.468], [8.064, 7.099, 22.497], [10.418, 4.299, 18.958], [1.273, 2.819, 18.666], [9.819, 4.704, 24.51], [4.568, 4.373, 22.697], [2.283, 5.332, 16.028], [9.819, 7.144, 24.447], [0.432, 5.994, 16.216], [4.565, 1.845, 22.507], [2.817, 8.51, 22.982], [9.784, 5.956, 20.228], [10.005, 8.536, 20.946], [6.4, 3.377, 20.864], [3.358, 6.279, 19.757], [8.009, 4.955, 20.629], [9.82, -0.55, 24.508], [6.319, 4.698, 24.511], [8.35, 4.221, 18.869], [6.44, 9.841, 20.893], [6.63, 1.268, 20.328], [2.814, -0.553, 24.511], [2.984, 7.928, 17.494], [8.068, 4.376, 22.695], [1.071, 7.098, 22.494], [6.315, 1.89, 24.461], [9.816, 3.261, 22.991], [3.215, 3.339, 20.744], [2.596, 0.282, 18.518], [5.97, 1.689, 15.398], [6.023, 7.365, 14.226], [8.176, 8.57, 19.175], [9.33, 9.404, 15.411], [4.764, 4.95, 14.044], [2.671, 5.958, 11.92], [0.795, 8.063, 15.513], [0.492, 10.3, 13.755], [4.658, 0.448, 16.553], [1.066, 2.328, 15.803], [8.633, 0.654, 13.834], [5.778, 9.114, 17.403], [10.074, 4.341, 16.952], [0.21, 0.725, 20.241], [6.876, 3.761, 16.891], [5.242, 6.222, 16.729], [4.442, 8.821, 19.703]]}, "notes_on_the_results": {"known_limit": "Where our DFT code holds a lanthanide's 4f shell in the core, it uses pslibrary's PAW files with an added f projector. That projector was set by agreement with VASP, so a repeat in VASP isn't wholly independent. "}, "run_times": ["melt and quench of 2 cells with the learned potential PET-MAD, 64 runs (161 atoms): 2,037 to 5,938 s each on 4 vCPUs (AMD EPYC, Intel Xeon).", "r²SCAN relaxation in our DFT code, 127 runs (161 atoms): 320 to 2,757 s each on 16 vCPUs (AMD EPYC, Intel Xeon).", "HSE06 single point in our DFT code, 4 runs (161 atoms): 553 to 1,303 s each on 16 vCPUs (AMD EPYC, Intel Xeon)."]}